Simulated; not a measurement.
{"formula": "Zr2Co2In", "space_group": "P4/mbm", "property": "pair of antisites", "of": {"defect": "Co and In on each other's sites", "charge": 0}, "method": {"name": "r²SCAN supercell, relaxed in a fixed cell", "program": "dft", "known_error": "It wasn't checked against measurement; in our tests larger cells changed it by up to 0.52 eV, and may change it by more where the two atoms aren't neighbours or leave their sites."}, "notes": ["Two nearby atoms of unlike elements, from among Co, In and Zr, were exchanged in an antiferromagnetic supercell of 60 atoms that repeats every 10.2 Å, and all atoms were relaxed in the fixed cell.", "The remaining notes are on the crystal's structure and ground state.", "r²SCAN puts the magnetic metals Cr, Fe and Co too low in energy beside many of their compounds, so one that has been made can seem unstable, most of all where that element is among its competing phases.", "r²SCAN can give a metal moments that are too large, or that the real one lacks, and can choose the wrong order."], "caution": "Some of these results are doubtful; see the notes after them.", "structure": {"cell": {"a": 7.23, "c": 3.336}, "sites": [["Zr", "4g", 0.1738, 0.6738, 0], ["Co", "4h", 0.3826, 0.8826, 0.5], ["In", "2b", 0, 0, 0.5]], "relaxed_in": "r²SCAN", "starting_structure": "a calculated one from the Materials Project"}, "values": {"energy_to_exchange_two_nearby_atoms_eV": 1.79}, "ground_state": {"method": "r²SCAN", "program": "dft", "energy_above_hull_meV_per_atom": 1, "magnetic_order": "antiferromagnetic"}, "notes_on_the_results": {"notes": ["Those differ slightly, which adds to the error of any difference between the runs, and can by itself fail a check.", "The cheapest pair is Co–In (2.89 Å), whose exchange takes 1.79 eV.", "The mean distance to the atoms that were nearest to each site goes from 2.40 to 2.57 Å with In on Co's site (1 Co) and from 3.06 to 3.04 Å with Co on In's site (8 Zr, 1 In and 3 Co, which end at 2.79 to 3.26 Å).", "The exchanged atoms' moments: Co +1.8 μB, against −1.4 on its own site. Each is counted in a sphere whose size follows the atom's shortest bond, so part of a change can come from that. It has a net moment of 1.60 μB.", "A learned potential (PET-OMat) gave DFT its first guesses, and found no other low minimum by pushing the atoms around this pair, leaving aside any in which it goes back. Also relaxed: In–Zr (3.15 Å), 0.56 eV higher; Co–Zr (2.71 Å), 1.05 eV higher; Co–Zr (5.40 Å), 2.62 eV higher; Co–Zr (5.44 Å), 2.67 eV higher; Co–Zr (4.83 Å), 2.81 eV higher. Part of that comparison is only on the relaxation's coarser k-points."]}, "run_times": {"this_property": ["The learned potential PET-OMat, relaxations of a supercell with an antisite pair, 2 runs (60 atoms, 3 defect positions): 35 to 38 s each on 16 vCPUs (AMD EPYC).", "r²SCAN relaxation in a fixed cell, 3 runs (60 atoms, 16 k-points, spin-polarised): from 8 s (5 steps) to 12 s (8 steps) on one H100 GPU, summing to 29 s.", "r²SCAN relaxation in a fixed cell, 5 runs (60 atoms, 16 k-points, spin-polarised): from 98 s (4 steps) to 5.4 min (5 steps) on 16 vCPUs, summing to 16 min.", "r²SCAN single point, 5 runs (spin-polarised): from 45 s (10 atoms, 882 k-points) to 14 min (60 atoms, 147 k-points) on 16 vCPUs, summing to 22 min.", "r²SCAN single point, 13 runs (spin-polarised): from 25 s (10 atoms, 96 k-points) to 8.6 min (60 atoms, 16 k-points) on 4 vCPUs, summing to 61 min.", "r²SCAN single point, 2 runs (60 atoms, 147 k-points, spin-polarised): 16 to 24 s each on one H100 GPU.", "r²SCAN relaxation in a fixed cell, with its SCF unconverged (60 atoms, 16 k-points, spin-polarised, 6 steps): 36 min on 16 vCPUs (AMD EPYC).", "r²SCAN relaxation in a fixed cell (60 atoms, 16 k-points, spin-polarised, 13 steps): 3.4 h on 32 vCPUs (Intel Xeon).", "Together these used 132 vCPU-hours and 69 s of an H100.", "Its runs, timed or not, include those on the perfect crystal."]}}